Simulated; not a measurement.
{"formula": "Ta2Ir2GaSb", "space_group": "I-42d", "property": "phonon spectrum", "method": {"name": "harmonic phonons by finite displacements in r²SCAN", "program": "The DFT code for the forces and phonopy 4.13 for the interpolation, with our own scripts for the force constants and sums", "known_error": "In our tests of r²SCAN on insulators without moments, the highest optical frequency at Γ, without any longitudinal shift, was typically 1.3% from the measured one (91 crystals) and the entropy at 298 K 1.2% (62), with nine in ten within about 6 and 4%, but one soft polar mode was 30% too low."}, "notes": ["The force constants are from frozen waves at 4 distinct wavevectors, on a superlattice that is at least 12 Å across.", "The LO–TO splitting is from Born charges and ε∞ found by perturbation theory with r²SCAN.", "The optical frequencies at Γ are without the shift of the longitudinal modes.", "The sums over the modes are given whether or not the crystal survives to each temperature, and leave out anharmonicity and thermal expansion.", "An instability between the calculated wavevectors could be missed, as could a weak one to a uniform strain.", "The Debye temperature is that of a Debye spectrum with the same mean frequency, and can lie far from the usual one, which rests on the sound waves.", "The dispersion's lines are in the reciprocal axes of the conventional cell, and run from Γ up to the wave that doubles the primitive cell. A point with * is interpolated, which is least sure for the lowest branches, and can make a real mode imaginary. At ζ = 0 the longitudinal modes have their shift for that direction.", "Wavevectors q are in the reciprocal axes of the conventional cell.", "The values leave out spin–orbit coupling.", "The remaining notes are on the crystal's structure and ground state.", "In an intermetallic compound, boride, carbide or silicide of a transition metal, the gap in r²SCAN can be too wide as well as too narrow."], "values": {"has_imaginary_modes": false, "highest_frequency_cm-1": 236, "optical_frequencies_at_gamma_cm-1": [110, 110, 115, 115, 119, 127, 127, 130, 130, 142, 143, 143, 148, 148, 150, 158, 163, 167, 168, 168, 190, 195, 195, 196, 204, 204, 205, 211, 216, 219, 219, 225, 225], "highest_longitudinal_frequency_at_gamma_cm-1": 236, "frequencies_at_zone_boundary_cm-1": {"q = (0, 0, 1)": [68, 68, 69, 69, 112, 112, 117, 117, 120, 120, 122, 122, 138, 138, 138, 138, 158, 158, 167, 167, 168, 168, 187, 187, 193, 193, 199, 199, 211, 211, 218, 218, 219, 219, 234, 234], "q = (1/2, 0, 1/2)": [69, 71, 77, 80, 103, 105, 117, 118, 124, 125, 128, 138, 146, 147, 150, 151, 154, 159, 161, 163, 168, 175, 176, 178, 190, 197, 199, 199, 203, 210, 213, 213, 219, 223, 227, 230], "q = (1/2, 1/2, 0)": [83, 83, 90, 90, 91, 91, 99, 99, 140, 140, 147, 147, 149, 149, 158, 158, 160, 160, 167, 167, 175, 175, 183, 183, 194, 194, 196, 196, 203, 203, 208, 208, 210, 210, 220, 220]}, "dispersion_cm-1": {"(ζ, 0, 0)": {"ζ = 0": [0, 0, 0, 110, 111, 115, 115, 119, 127, 127, 130, 130, 142, 143, 143, 147, 148, 150, 158, 163, 167, 168, 172, 190, 195, 196, 201, 204, 205, 211, 216, 218, 219, 222, 225, 236], "ζ = 1/2*": [68, 70, 84, 85, 97, 98, 113, 114, 123, 133, 136, 144, 144, 146, 148, 150, 154, 154, 160, 163, 166, 171, 182, 184, 190, 195, 197, 202, 203, 205, 213, 214, 218, 224, 224, 234], "ζ = 1": [68, 68, 69, 69, 112, 112, 117, 117, 120, 120, 122, 122, 138, 138, 138, 138, 158, 158, 167, 167, 168, 168, 187, 187, 193, 193, 199, 199, 211, 211, 218, 218, 219, 219, 234, 234]}, "(ζ, ζ, 0)": {"ζ = 0": [0, 0, 0, 110, 111, 115, 115, 119, 127, 127, 130, 130, 142, 143, 143, 147, 148, 150, 158, 163, 167, 168, 172, 190, 195, 196, 201, 204, 205, 211, 216, 218, 219, 222, 225, 236], "ζ = 1/4*": [42, 50, 89, 99, 100, 107, 108, 114, 126, 127, 136, 138, 140, 141, 150, 151, 158, 159, 166, 167, 169, 172, 177, 182, 194, 194, 197, 202, 204, 206, 214, 216, 218, 218, 222, 230], "ζ = 1/2": [83, 83, 90, 90, 91, 91, 99, 99, 140, 140, 147, 147, 149, 149, 158, 158, 160, 160, 167, 167, 175, 175, 183, 183, 194, 194, 196, 196, 203, 203, 208, 208, 210, 210, 220, 220]}, "(0, 0, ζ)": {"ζ = 0": [0, 0, 0, 110, 110, 115, 115, 119, 127, 127, 130, 130, 142, 143, 143, 147, 148, 150, 158, 163, 168, 168, 175, 190, 195, 195, 203, 204, 204, 205, 216, 219, 219, 225, 225, 235], "ζ = 1/2*": [35, 35, 62, 97, 97, 116, 116, 117, 122, 122, 127, 135, 135, 138, 144, 145, 155, 155, 163, 170, 170, 170, 175, 181, 193, 193, 202, 202, 208, 209, 218, 218, 223, 223, 226, 235], "ζ = 1": [68, 68, 69, 69, 112, 112, 117, 117, 120, 120, 122, 122, 138, 138, 138, 138, 158, 158, 167, 167, 168, 168, 187, 187, 193, 193, 199, 199, 211, 211, 218, 218, 219, 219, 234, 234]}}, "density_of_states": {"bin_width_cm-1": 20, "percent_of_modes": [0, 1, 2, 4, 8, 9, 9, 17, 15, 11, 18, 7]}, "mean_frequency_cm-1": 158, "mean_frequency_by_element_cm-1": {"Ta": 150, "Ir": 149, "Ga": 177, "Sb": 174}, "debye_temperature_of_the_mean_frequency_K": 304, "widest_gap_cm-1": 0, "zero_point_energy_meV_per_atom": 29.4, "vibrational_free_energy_meV_per_atom": {"50 K": 29, "100 K": 26, "200 K": 7, "298 K": -23, "600 K": -158, "1000 K": -396}, "vibrational_entropy_J_per_K_mol_atoms": {"50 K": 2.8, "100 K": 10.8, "200 K": 24.5, "298 K": 33.7, "600 K": 50.7, "1000 K": 63.3}, "isochoric_heat_capacity_J_per_K_mol_atoms": {"50 K": 6.7, "100 K": 16.4, "200 K": 22.3, "298 K": 23.7, "600 K": 24.6, "1000 K": 24.8}, "isochoric_specific_heat_at_298_K_J_per_g_K": 0.151, "mean_on_site_force_constant_N_per_m": {"Ta": 260, "Ir": 280, "Ga": 134, "Sb": 235}, "rms_displacement_along_one_axis_at_298_K_Å": {"Ta": 0.054, "Ir": 0.055, "Ga": 0.069, "Sb": 0.059}, "rms_displacement_along_one_axis_at_0_K_Å": {"Ta": 0.027, "Ir": 0.026, "Ga": 0.038, "Sb": 0.03}, "rms_displacement_by_axis_at_298_K_Å": {"Ta": {"c": 0.054, "perpendicular to c": 0.054}, "Ir": {"c": 0.055, "perpendicular to c": 0.055}, "Ga": {"c": 0.067, "perpendicular to c": 0.07}, "Sb": {"c": 0.059, "perpendicular to c": 0.058}}}, "structure": {"cell": {"a": 6.103, "c": 12.18}, "sites": [["Ta", "8c", 0, 0, 0.2446], ["Ir", "8d", 0.247, 0.25, 0.125], ["Ga", "4a", 0, 0, 0], ["Sb", "4b", 0, 0, 0.5]], "relaxed_in": "r²SCAN", "starting_structure": "a calculated one from the Open Quantum Materials Database"}, "ground_state": {"method": "r²SCAN", "program": "dft", "energy_above_hull_meV_per_atom": 0, "magnetic_order": "none"}, "notes_on_the_results": {"notes": ["The zone's boundary is listed only where a wave doubles the cell. The softest mode there has 43% of its kinetic energy on Ir, 35% on Ta and 13% on Sb, and moves the atoms mostly perpendicular to c.", "The spectrum has no gap wider than 6 cm⁻¹."]}, "run_times": {"this_property": ["r²SCAN single point (12 atoms, 256 k-points): 33 s on 4 vCPUs (AMD EPYC).", "r²SCAN single point, 45 runs: from 15 s (12 atoms, 256 k-points) to 81 s (24 atoms, 128 k-points) on 16 vCPUs (AMD EPYC), summing to 43 min.", "r²SCAN DFPT permittivity and Born charges with their ground state (12 atoms, 5×5×5 k-mesh, further k-points of its own for the field's response): 32 s on 16 vCPUs (AMD EPYC).", "phonopy, phonon spectrum and thermal properties from given force constants (12 atoms): 4 s on 4 vCPUs (AMD EPYC).", "phonopy, phonon density of states from given force constants (12 atoms): 3 s on 4 vCPUs (AMD EPYC).", "phonopy, phonon dispersion from given force constants (12 atoms): 2 s on 4 vCPUs (AMD EPYC).", "Together these used 12 vCPU-hours."]}}